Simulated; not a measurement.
{"formula": "NbO2", "space_group": "P2_1/c", "property": "self-trapping of a carrier as a small polaron", "of": {"carrier": "electron"}, "method": {"name": "r²SCAN supercell at one k-point, searched from several distortions in PBEsol, with the carrier's self-interaction avoided by taking its energy from an orbital of the distorted, neutral cell and its forces from a run with a twentieth of it", "program": "VASP 6.6.1, with our DFT code for the permittivities", "known_error": "In 34 cases in oxides and halides, of which only three were free holes, it agreed with measurement on whether a carrier traps itself."}, "notes": ["A starting distortion around a single atom was calculated for Nb, and for no other element."], "caution": "Some of these results are doubtful; see the notes after them.", "values": {"trapping_energy_eV": 0.0}, "structure": {"cell": {"a": 5.692, "b": 4.845, "c": 5.7, "beta": 116.53}, "sites": [["Nb", "4e", 0.2309, 0.0227, 0.2156], ["O", "4e", 0.1242, 0.7281, 0.404], ["O", "4e", 0.4045, 0.1997, 0.6083]], "relaxed_in": "r²SCAN", "starting_structure": "a calculated one from the Open Quantum Materials Database"}, "ground_state": {"method": "r²SCAN", "program": "our DFT code", "energy_above_hull_meV_per_atom": 0, "magnetic_order": "none"}, "notes_on_the_results": {"notes": ["The supercell has 72 atoms, and its images lie 9.7 Å apart. In that cell, at one mean-value k-point, away from Γ, VASP relaxed two starting distortions with PBEsol, in which none bound the electron, and then the likeliest of them with r²SCAN. In r²SCAN, at that k-point, the undistorted cell's lowest empty orbital is 93% on Nb and 7% on O, counting only what lies within spheres about the atoms, which would miss much of it if it is s-like.", "No self-trapped electron was found. From the likeliest starting structure it spread too far to count as localised in both functionals, even when the forces that it exerts on the atoms were artificially increased. So the trapping energy is given as 0. A large polaron, wider than the cell, isn't ruled out.", "Another form of this crystal is 1 meV per atom lower, so this one may be unstable to a distortion that this supercell can't hold.", "The remaining notes are on the crystal's structure and ground state.", "In r²SCAN, a gap as narrow as this crystal's is often half the real one, or less."]}, "run_times": {"this_property": ["Our DFT code, r²SCAN single point (12 atoms, 64 k-points): 7 s on 4 vCPUs (AMD EPYC).", "Our DFT code, r²SCAN DFPT Γ-point phonons, permittivity and Born charges with their ground state (12 atoms, 160 k-points, further k-points of its own for the field's response): 63 s on 16 vCPUs (AMD EPYC)."]}}